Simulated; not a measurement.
{"formula": "Ba3GaO5", "space_group": "I4/mcm", "property": "phonon spectrum", "method": {"name": "harmonic phonons by finite displacements in r²SCAN", "program": "The DFT code for the forces and phonopy 4.13 for the interpolation, with our own scripts for the force constants and sums"}, "notes": ["The force constants are from frozen waves at 4 distinct wavevectors, on a superlattice that is at least 14 Å across.", "The electrons are smeared by 0.15 eV, which weakens any anomaly that comes from the Fermi surface.", "The zone's boundary is listed only where a wave doubles the cell.", "The k-points can move a metal's low modes far: in our tests a denser mesh raised one by half in one metal, and made a large imaginary one real in another.", "The spectrum is that of this magnetic state, and weak moments that the real metal lacks could hide an instability.", "The dispersion's lines are in the reciprocal axes of the conventional cell, and run from Γ up to the wave that doubles the primitive cell. A point with * is interpolated, which is least sure for the lowest branches, and can make a real mode imaginary.", "r²SCAN can invent an imaginary mode in a magnetic metal: in our test it gave a stable ferromagnet (hcp Co) a large one, in two programs.", "A negative frequency is an imaginary one.", "Wavevectors q are in the reciprocal axes of the conventional cell.", "The remaining notes are on the crystal's structure and ground state.", "r²SCAN can give a metal moments that are too large, or that the real one lacks, and can choose the wrong order."], "caution": "Some of these results are doubtful; see the notes after them.", "values": {"has_imaginary_modes": null, "most_imaginary_frequency_cm-1": null, "most_imaginary_at": null, "highest_frequency_cm-1": null, "optical_frequencies_at_gamma_cm-1": null, "frequencies_at_zone_boundary_cm-1": null, "dispersion_cm-1": null, "density_of_states": null, "mean_frequency_cm-1": null, "zero_point_energy_meV_per_atom": null, "vibrational_entropy_J_per_K_mol_atoms": null, "isochoric_heat_capacity_J_per_K_mol_atoms": null}, "structure": {"cell": {"a": 7.233, "c": 11.838}, "sites": [["Ba", "4a", 0, 0, 0.25], ["Ba", "8h", 0.1745, 0.6745, 0], ["Ga", "4b", 0, 0.5, 0.25], ["O", "4c", 0, 0, 0], ["O", "16l", 0.1401, 0.6401, 0.3489]], "relaxed_in": "r²SCAN", "starting_structure": "a calculated one from the Alexandria database"}, "ground_state": {"method": "r²SCAN", "program": "dft", "energy_above_hull_meV_per_atom": 57, "magnetic_order": "ferromagnetic"}, "notes_on_the_results": {"notes": ["Harmonic force constants are symmetric, but those from this crystal's frozen waves depart from that by up to 2.5 eV/Å², where under 0.01 is usual. So the waves' forces are unsound, perhaps because the electrons didn't keep one state as the atoms moved, and they don't show whether the crystal would distort. None of the spectrum's numbers counts as a value.", "The imaginary modes weren't calculated again with more k-points, although too few can make one where the bands are steep.", "There are imaginary modes at 4 of the 4 wavevectors that were calculated. The lowest calculated mode is 474i cm⁻¹ at the zone-boundary point q = (0, 0, 1). It has 64% of its kinetic energy on O and 36% on Ba, and moves the atoms mostly perpendicular to c. O moves furthest.", "The sums over the modes don't count as values, since they need every mode to be real. With every imaginary mode, which is 7.4% of all, taken as a real one of the same size, the sums over the zone give a mean frequency of 221 cm⁻¹, a zero-point energy of 41.2 meV per atom, and at 298 K an entropy of 32.3 and a heat capacity of 22.0 J/(K·mol of atoms). The lowest gap in the spectrum runs from 381 to 522 cm⁻¹.", "It's calculated as a metal, without LO–TO splitting, so if the real crystal has a gap, the top of each band of modes may be too low.", "The forces are those of its calculated ferromagnetic order at 0 K.", "The remaining notes are on the crystal's structure and ground state.", "The crystal's carriers and moments are those of holes in its anions' p bands. A functional without exact exchange spreads such holes too far, and so can a hybrid on the same symmetric structure. A real crystal would probably trap them, on single anions or in bonds between two, and not be a magnetic metal."], "on_the_method": {"known_error": "This calculation's forces are unsound, so the errors that the method had in our tests don't apply to it."}}, "run_times": {"this_property": ["r²SCAN single point, 42 runs (spin-polarised): from 29 s (18 atoms, 8×8×8 k-mesh) to 38 min (36 atoms, 256 k-points) on 16 vCPUs, summing to 9.4 h.", "phonopy, phonon spectrum and thermal properties from given force constants (18 atoms): 2 s on 4 vCPUs (AMD EPYC).", "phonopy, phonon density of states from given force constants (18 atoms): 2 s on 4 vCPUs (AMD EPYC).", "phonopy, phonon dispersion from given force constants (18 atoms): 2 s on 4 vCPUs (AMD EPYC).", "Together these used 151 vCPU-hours."]}}